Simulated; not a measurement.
{"formula": "Ba2FeV2O8(OH)", "space_group": "P2_1/m", "property": "band gap and magnetic moments under pressure", "method": {"name": "r²SCAN+U (U = 2.5 eV on Fe and 1 eV on V), from cells of slightly less and more volume with the shape and atoms relaxed, at 0 K", "program": "dft", "known_error": "In our tests of r²SCAN on nine mostly stiff crystals without moments, the gap's dE/d ln V was on average 1.0 eV from the measured one and its dE/dP 7 meV per GPa, though a soft crystal's error per GPa can be many times that, and those tests say nothing of a magnet's slopes."}, "notes": ["The remaining notes are on the crystal's structure and ground state.", "In our tests on oxides, the gap in r²SCAN with a U missed measured ones by 0.5 eV on average, and was about as often too wide as too narrow.", "r²SCAN+U can choose the wrong magnetic order, or give one to a crystal that really has none."], "caution": "Some of these results are doubtful; see the notes after them.", "structure": {"cell": {"a": 7.876, "b": 6.173, "c": 9.205, "beta": 113.13}, "sites": [["Ba", "2e", 0.2622, 0.25, 0.7533], ["Ba", "2e", 0.6783, 0.25, 0.589], ["Fe", "2a", 0, 0, 0], ["V", "2e", 0.0473, 0.25, 0.3345], ["V", "2e", 0.4369, 0.25, 0.1719], ["O", "2e", 0.1915, 0.25, 0.0479], ["O", "2e", 0.2703, 0.25, 0.4579], ["O", "2e", 0.5519, 0.25, 0.0521], ["O", "2e", 0.8225, 0.25, 0.9312], ["O", "2e", 0.9232, 0.25, 0.4461], ["O", "4f", 0.0053, 0.0144, 0.2191], ["O", "4f", 0.4986, 0.031, 0.2912], ["H", "2e", 0.7283, 0.25, 0.9767]], "relaxed_in": "r²SCAN+U (U = 2.5 eV on Fe and 1 eV on V)", "starting_structure": "a measured one from the Crystallography Open Database"}, "values": {"gap_slope_with_pressure_meV_per_GPa": 4.1, "gap_slope_with_log_volume_eV": -0.33, "least_direct_gap_slope_with_log_volume_eV": null, "log_moment_slope_with_log_volume": 0.07, "hydrostatic_bulk_modulus_GPa": 80.9}, "ground_state": {"method": "r²SCAN+U", "program": "dft", "energy_above_hull_meV_per_atom": 0, "band_gap_eV": 2.9, "magnetic_order": "antiferromagnetic"}, "notes_on_the_results": {"notes": ["With 2% less and more volume (steps of 0.02 in ln V), and the shape and atoms relaxed, in the same magnetic order, the pressure changes by +1.72 and −1.52 GPa, which is a bulk modulus of 80.9 GPa. Each 1% of volume changes a by 0.39%, b by 0.35% and c by 0.22%, and the angles too.", "The r²SCAN+U gap changes by +3 meV when squeezed and by −10 meV when stretched, so dE/d ln V is −0.33 eV and dE/dP is 4.1 meV per GPa. The two sides differ, so that slope is rough.", "The least direct gap changes by −1 meV when squeezed and by −16 meV when stretched. Those make no single slope. The squeezed side alone gives a dE/d ln V of 0.07 eV and the stretched side −0.82, and neither counts as a result.", "The integral of the spin density's size, which is 0.31 μB per atom, changes by −0.13% when squeezed and by +0.13% when stretched, so d ln m/d ln V is 0.07.", "A slope of under 1 eV in the volume is within the method's error, so even its sign is unsure."]}, "run_times": {"this_property": ["r²SCAN+U relaxation in a fixed cell, 9 runs (30 atoms, 100 k-points, spin-polarised): from 48 s (1 step) to 2.5 min (6 steps) on 16 vCPUs (AMD EPYC), summing to 14 min.", "r²SCAN+U single point with band energies, 3 runs (30 atoms, 100 k-points, spin-polarised): from 53 s (bands at 54 k-points) to 60 s (bands at 53 k-points) on 16 vCPUs, summing to 2.8 min.", "Together these used 4.5 vCPU-hours."]}}